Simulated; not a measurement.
{"formula": "MgSc2Te4", "space_group": "Fd-3m", "property": "infrared spectrum", "method": {"name": "r²SCAN+rVV10, from the harmonic vibrations at Γ and the Born charges, with the response to a field in r²SCAN", "program": "dft", "known_error": "In our tests of r²SCAN on 200 measured infrared and Raman lines of 41 crystals, half of the frequencies were within 1.6% and nine in ten within 7%, soft ones worst, but no intensity was compared with a measurement."}, "notes": ["By symmetry, the optical modes are A1g + Eg + 3T2g, seen in Raman spectra alone; 4T1u, seen in infrared spectra alone; and 2A2u + 2Eu + T1g + 2T2u, seen in neither.", "Only a few kinds of bond are examined in naming a mode's motion, so it may also stretch others.", "The lines are at their harmonic, transverse frequencies. Stability away from Γ wasn't calculated. Intensities are areas, averaged over directions and for a mole of the formula as it's written. A relative one has the largest as 100, and is null where symmetry forbids the line. Only the main shares of the kinetic energy are given.", "The values leave out spin–orbit coupling.", "The remaining notes are on the crystal's structure and ground state.", "Without spin–orbit coupling, a narrow gap in r²SCAN+rVV10 of a compound of Sb, Te, Hg or Tl can be too wide as well as too narrow.", "With spin–orbit coupling a gap in r²SCAN+rVV10 is usually too narrow, so it needn't be nearer the real one than the gap without."], "structure": {"origin_choice": 2, "cell": {"a": 12.054}, "sites": [["Mg", "8a", 0.125, 0.125, 0.125], ["Sc", "16d", 0.5, 0.5, 0.5], ["Te", "32e", 0.2573, 0.2573, 0.2573]], "relaxed_in": "r²SCAN+rVV10", "starting_structure": "a calculated one, made by putting other elements into a structure from the Materials Project or the Crystallography Open Database and relaxing it with the learned potential PET-OMat"}, "values": {"infrared_active_lines": 4, "strongest_line_cm-1": 174, "its_intensity_km_per_mol": 2004, "total_intensity_km_per_mol": 3186, "highest_polar_longitudinal_frequency_cm-1": 276, "lines": [{"frequency_cm-1": 51, "symmetry": "T2u", "relative_intensity": null, "raman_active": false, "kinetic_energy": "Te 83%, Sc 17%"}, {"frequency_cm-1": 57, "symmetry": "T1u", "relative_intensity": 0, "raman_active": false, "kinetic_energy": "Te 79%"}, {"frequency_cm-1": 73, "symmetry": "Eu", "relative_intensity": null, "raman_active": false, "kinetic_energy": "Te 77%, Sc 23%"}, {"frequency_cm-1": 87, "symmetry": "T1g", "relative_intensity": null, "raman_active": false, "kinetic_energy": "Te 100%"}, {"frequency_cm-1": 91, "symmetry": "Eg", "relative_intensity": null, "raman_active": true, "kinetic_energy": "Te 100%"}, {"frequency_cm-1": 94, "symmetry": "T2g", "relative_intensity": null, "raman_active": true, "kinetic_energy": "Te 89%"}, {"frequency_cm-1": 117, "symmetry": "T2g", "relative_intensity": null, "raman_active": true, "kinetic_energy": "Te 97%"}, {"frequency_cm-1": 130, "symmetry": "A2u", "relative_intensity": null, "raman_active": false, "kinetic_energy": "Te 91%"}, {"frequency_cm-1": 155, "symmetry": "A1g", "relative_intensity": null, "raman_active": true, "kinetic_energy": "Te 100%"}, {"frequency_cm-1": 173, "symmetry": "T2u", "relative_intensity": null, "raman_active": false, "kinetic_energy": "Sc 83%, Te 17%", "motion": "stretches Sc–Te"}, {"frequency_cm-1": 174, "symmetry": "Eu", "relative_intensity": null, "raman_active": false, "kinetic_energy": "Sc 77%, Te 23%", "motion": "stretches Sc–Te"}, {"frequency_cm-1": 174, "symmetry": "T1u", "relative_intensity": 100, "raman_active": false, "kinetic_energy": "Sc 85%", "motion": "stretches Sc–Te"}, {"frequency_cm-1": 235, "symmetry": "T1u", "relative_intensity": 51, "raman_active": false, "kinetic_energy": "Mg 41%, Sc 34%, Te 25%", "motion": "stretches Sc–Te and Mg–Te"}, {"frequency_cm-1": 250, "symmetry": "T2g", "relative_intensity": null, "raman_active": true, "kinetic_energy": "Mg 86%", "motion": "stretches Mg–Te"}, {"frequency_cm-1": 255, "symmetry": "A2u", "relative_intensity": null, "raman_active": false, "kinetic_energy": "Sc 91%", "motion": "stretches Sc–Te"}, {"frequency_cm-1": 258, "symmetry": "T1u", "relative_intensity": 7, "raman_active": false, "kinetic_energy": "Sc 55%, Mg 45%", "motion": "stretches Sc–Te and Mg–Te"}]}, "ground_state": {"method": "r²SCAN+rVV10", "program": "dft", "energy_above_hull_meV_per_atom": 8, "magnetic_order": "none"}, "notes_on_the_results": {"notes": ["The Born charges, as means over directions and each element's atoms, are 2.48 for Mg, 3.58 for Sc and −2.41 for Te. A line's dipole needn't follow from the mean Born charges, since their principal values run from 2.62 to 5.51 for Sc. A flat surface's strongest phonon polariton, at which the permittivity is −1, lies at 271 cm⁻¹, and most of its motion is that of lines of higher frequency than the one at 174 cm⁻¹."]}, "run_times": {"this_property": ["r²SCAN+rVV10 finite-difference Γ-point phonons with their ground state (14 atoms, 5×5×5 k-mesh): 67 s on 16 vCPUs (AMD EPYC).", "r²SCAN DFPT permittivity and Born charges with their ground state (14 atoms, 5×5×5 k-mesh, further k-points of its own for the field's response): 1.9 min on 4 vCPUs (AMD EPYC).", "Together these used 26 vCPU-minutes."]}}